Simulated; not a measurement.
{"formula": "Ag2Ni2PtO6", "space_group": "C2/m", "property": "relaxed structure and formation energy", "method": {"name": "r²SCAN+U (U = 2.4 eV on Ni)", "program": "dft", "known_error": "On oxides and halides with a U in our tests, it missed measured formation enthalpies by 0.03 eV per atom and volumes by 1% on average. Its competing phases and elements may have used any of our builds. Put on one zero, their energies agreed within 0.13 meV per atom in nine of ten, but about one magnetic run in fifty ended in another state."}, "notes": ["A learned potential took the relaxation's first steps, and DFT finished it. No distortion of lower symmetry was looked for, except any that an order of spins or orbitals brings, so the crystal may be unstable against one.", "The values with spin–orbit coupling rest on a further run, with no atom moved and the spins started along c. All the others leave it out.", "The hull is built from a list of measured and predicted phases of these elements, in the same method. Most of those were relaxed by a learned potential and then loosely by DFT, which in a few left the potential's cell as it was.", "The energies of the metals with a U, and of O₂, F₂ and Cl₂, each have a shift that is fitted to measured formation enthalpies.", "The states at the Fermi level are averaged over about 0.1 eV.", "A label such as O1 counts that element's sites, in the structure's order.", "The formation energy is relative to fcc Ag, Ni's fitted energy, fcc Pt and O₂'s fitted energy.", "Our list of phases has no other structure of this formula, so none was compared.", "r²SCAN+U can choose the wrong magnetic order, or give one to a crystal that really has none."], "caution": "Some of these results are doubtful; see the notes after them.", "structure": {"cell": {"a": 5.251, "b": 8.896, "c": 5.892, "beta": 108.18}, "sites": [["Ag", "4g", 0, 0.3187, 0], ["Ni", "4h", 0, 0.3349, 0.5], ["Pt", "2c", 0, 0, 0.5], ["O", "4i", 0.3924, 0, 0.6967], ["O", "8j", 0.112, 0.1664, 0.3219]], "relaxed_in": "r²SCAN+U (U = 2.4 eV on Ni)", "before_relaxation": {"source": "a calculated one from the Alexandria database", "space_group": "C2/m", "cell": {"a": 5.391, "b": 8.976, "c": 5.932, "beta": 108.13}, "sites": [["Ag", "4g", 0, 0.3155, 0], ["Ni", "4h", 0, 0.3357, 0.5], ["Pt", "2c", 0, 0, 0.5], ["O", "4i", 0.3865, 0, 0.6998], ["O", "8j", 0.1127, 0.1659, 0.3223]]}}, "values": {"formation_energy_eV_per_atom": -0.696, "energy_above_hull_meV_per_atom": 81, "band_gap_eV": 0.0, "states_at_fermi_level_per_eV_per_atom": 0.32, "unenhanced_sommerfeld_coefficient_mJ_per_K2_per_mol_of_atoms": 0.75, "density_g_per_cm3": 7.93, "volume_Å3_per_atom": 11.89, "magnetic_order": "ferromagnetic", "kind_of_order_is_decided_in_this_method": true, "net_moment_μB_per_formula_unit": 2.0, "formation_energy_with_spin_orbit_eV_per_atom": -0.704, "band_gap_with_spin_orbit_eV": 0.0, "states_at_fermi_level_with_spin_orbit_per_eV_per_atom": 0.33, "dimensions_of_bonding": 3, "is_polar": false, "nearest_neighbours_Å": {"Ni–O": 1.98, "Pt–O": 2.01, "Ag–O": 2.25}, "neighbours": {"Ag": "4 O (2 at 2.25 and 2 at 2.34 Å) and 2 Ag at 2.90 Å [AgO₄ square, angles 80 to 106°]", "Ni": "6 O (2 at 1.98, 2 at 2.02 and 2 at 2.06 Å) [NiO₆ octahedron, angles 82 to 98°]", "Pt": "6 O (4 at 2.01 and 2 at 2.02 Å) [PtO₆ octahedron, angles 84 to 96°]", "O1": "1 Pt at 2.02 Å, 2 Ni at 2.06 Å and 2 Ag at 2.34 Å", "O2": "2 Ni at 1.98 and 2.02 Å, 1 Pt at 2.01 Å and 1 Ag at 2.25 Å"}, "shortest_distances_of_other_pairs_Å": {"Ni–Ni": 2.94, "Ag–Ni": 2.95, "Ni–Pt": 2.98, "Ag–Pt": 3.65}, "lowest_mixture_of_other_formulas": [{"formula": "Ag3Ni2PtO6", "space_group": "C2/m", "share_of_atoms": 0.727, "formation_energy_eV_per_atom": -0.77, "structure_is_by_analogy": true}, {"formula": "Ni7O8", "space_group": "Fm-3m", "share_of_atoms": 0.13, "formation_energy_eV_per_atom": -1.166, "structure_is_from": "our own calculations"}, {"formula": "PtO2", "space_group": "Pnnm", "share_of_atoms": 0.091, "formation_energy_eV_per_atom": -0.724, "structure_is_from": "the Materials Project"}, {"formula": "O2", "share_of_atoms": 0.052}], "energy_above_that_mixture_meV_per_atom": 81}, "notes_on_the_results": {"notes": ["Through its 4 O, Ag shares edges with 1 Ag and 2 Ni, and corners with 4 Ni and 4 Pt. Through its 6 O, Ni shares edges with 2 Ag, 3 Ni and 3 Pt, and corners with 4 Ag. Through its 6 O, Pt shares edges with 6 Ni, and corners with 8 Ag.", "Occupations of the d shells' natural orbitals, out of 1 for each spin, with U = 2.4 eV on Ni: Ni, majority 1.00 × 2, 0.99, 0.96, 0.90 and minority 1.00 × 3, 0.21, 0.18.", "The electrons with a U may settle in several states, and this is the lowest that a search found in this cell.", "The crystal comes out as a metal with its U, which suits insulators: a U favours moments, and an order of charges or orbitals that would open a gap can be missed."]}, "run_times": {"relaxation_and_ground_state": ["The learned potential PET-OMat, first guess at the structure, which DFT may not use (11 atoms): 10 s on 4 vCPUs (AMD EPYC).", "r²SCAN+U single point, 12 runs (11 atoms): from 8 s (45 k-points, spin-polarised, light settings) to 36 s (192 k-points, spin-polarised, light settings) on 4 vCPUs, summing to 4.2 min.", "r²SCAN+U single point, 9 runs (spin-polarised): from 11 s (11 atoms, 240 k-points, light settings) to 34 s (11 atoms, 672 k-points) on 16 vCPUs, summing to 2.9 min.", "r²SCAN+U search for the lowest filling of the orbitals, 2 runs (11 atoms, 3×3×3 k-mesh, spin-polarised, light settings): 11 to 41 s each on 4 vCPUs.", "r²SCAN+U relaxation, 2 runs (11 atoms, 294 k-points, spin-polarised): 31 s (8 steps) and 39 s (7 steps) on 16 vCPUs (AMD EPYC).", "r²SCAN+U single point with band energies, 3 runs (11 atoms, 672 k-points, spin-polarised): from 21 s (bands at 53 k-points) to 42 s (bands at 438 k-points) on 16 vCPUs (AMD EPYC), summing to 87 s.", "r²SCAN+U single point with density of states (11 atoms, 180 k-points, 1,440-point k-mesh for the density of states, spin-polarised): 21 s on 16 vCPUs (AMD EPYC).", "r²SCAN+U+SOC single point with density of states (11 atoms, 180 k-points, 1,440-point k-mesh for the density of states): 63 s on 16 vCPUs (AMD EPYC).", "Together these used 2.2 vCPU-hours."]}}